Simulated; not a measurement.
{"formula": "HfZrIn2", "space_group": "P4/mmm", "property": "relaxed structure and formation energy", "method": {"name": "r²SCAN", "program": "dft", "known_error": "On alloys and other crystals with few anions or none in our tests, it missed measured formation enthalpies by 0.05 eV per atom and volumes by 1.5% on average. Its competing phases and elements may have used any of our builds. Put on one zero, their energies agreed within 0.13 meV per atom in nine of ten, but about one magnetic run in fifty ended in another state."}, "notes": ["A learned potential took the relaxation's first steps, and DFT finished it. No distortion of lower symmetry was looked for, except any that an order of spins or orbitals brings, so the crystal may be unstable against one.", "The values with spin–orbit coupling rest on a further run, with no atom moved. All the others leave it out.", "The hull is built from a list of measured and predicted phases of these elements, in the same method. Most of those were relaxed by a learned potential and then loosely by DFT, which in a few left the potential's cell as it was.", "In our tests the cohesive energies of 22 transition metals missed by 0.4 eV per atom on average, and a compound carries its elements' errors in proportion.", "The states at the Fermi level are averaged over about 0.1 eV.", "The formation energy is relative to hcp Hf, ω-Zr (lower in r²SCAN than its usual form) and tetragonal In."], "values": {"formation_energy_eV_per_atom": -0.345, "energy_above_hull_meV_per_atom": 4, "cohesive_energy_eV_per_atom": 4.56, "band_gap_eV": 0.0, "states_at_fermi_level_per_eV_per_atom": 0.57, "unenhanced_sommerfeld_coefficient_mJ_per_K2_per_mol_of_atoms": 1.33, "density_g_per_cm3": 9.58, "volume_Å3_per_atom": 21.64, "magnetic_order": "none", "formation_energy_with_spin_orbit_eV_per_atom": -0.349, "band_gap_with_spin_orbit_eV": 0.0, "states_at_fermi_level_with_spin_orbit_per_eV_per_atom": 0.57, "dimensions_of_bonding": 3, "is_polar": false, "nearest_neighbours_Å": {"Hf–In": 3.12, "Zr–Zr": 3.12}, "neighbours": {"Hf": "8 In at 3.12 Å and 4 Hf at 3.12 Å [cuboctahedron]", "Zr": "4 Zr at 3.12 Å and 8 In at 3.14 Å [cuboctahedron]", "In": "4 Hf at 3.12 Å, 4 In at 3.12 Å and 4 Zr at 3.14 Å [cuboctahedron]"}, "lowest_mixture_of_other_formulas": [{"formula": "HfZr2In3", "space_group": "Cmmm", "share_of_atoms": 0.5, "formation_energy_eV_per_atom": -0.378, "structure_is_from": "Alexandria"}, {"formula": "Hf2ZrIn3", "space_group": "Cmmm", "share_of_atoms": 0.5, "formation_energy_eV_per_atom": -0.319, "structure_is_from": "Alexandria"}], "energy_above_that_mixture_meV_per_atom": 4}, "structure": {"cell": {"a": 3.122, "c": 8.881}, "sites": [["Hf", "1a", 0, 0, 0], ["Zr", "1b", 0, 0, 0.5], ["In", "2h", 0.5, 0.5, 0.248]], "relaxed_in": "r²SCAN", "before_relaxation": {"source": "a calculated one from the Alexandria database", "space_group": "P4/mmm", "cell": {"a": 3.135, "c": 8.914}, "sites": [["Hf", "1a", 0, 0, 0], ["Zr", "1b", 0, 0, 0.5], ["In", "2h", 0.5, 0.5, 0.2482]]}}, "notes_on_the_results": {"notes": ["No lower state came from starting with parallel or opposed spins."]}, "run_times": {"relaxation_and_ground_state": ["The learned potential PET-MAD, first guess at the structure, which DFT may not use (4 atoms): 16 s on 4 vCPUs (Intel Xeon).", "r²SCAN single point, 11 runs: from 7 s (4 atoms, 384 k-points, light settings) to 36 s (8 atoms, 200 k-points, spin-polarised, light settings) on 4 vCPUs (Intel Xeon), summing to 3.2 min.", "r²SCAN relaxation (4 atoms, 432 k-points, 4 steps): 14 s on 4 vCPUs (Intel Xeon).", "r²SCAN relaxation (4 atoms, 2,420 k-points, 5 steps): 31 s on 16 vCPUs (Intel Xeon).", "r²SCAN single point with band energies (4 atoms, 486 k-points, bands at 234 k-points): 15 s on 4 vCPUs (Intel Xeon).", "r²SCAN single point with density of states (4 atoms, 1,600 k-points): 19 s on 4 vCPUs (Intel Xeon).", "r²SCAN+SOC single point with density of states (4 atoms, 1,600 k-points): 18 s on 16 vCPUs (Intel Xeon).", "Together these used 30 vCPU-minutes."]}}